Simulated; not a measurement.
{"title": "Ge in place of Si, by its depth in Si(001)-2×1, with its top layer of Sb", "sort": "surface segregation", "process": "epitaxy on Si from the vapour, or its doping, pretreatment or contamination", "equation": "Ge (deep) + Si (shallow) → Ge (shallow) + Si (deep)", "surface": "Si(001)-2×1, with its top layer of Sb: rows of dimers, eight to a cell. It is clean.", "series": [{"series": "surface segregation, as the top layers change (dopant: Ge; crystal: Si; face: (001)-2×1; cover: none)", "what_changes": "the top layers", "here": "with its top layer of Sb, where the dopant replaces only Si, whose outermost layer is the buried second one"}, {"series": "surface segregation, as the dopant changes (crystal: Si; face: (001)-2×1; cover: none; top layers: with its top layer of Sb; where the dopant replaces only Si, whose outermost layer is the buried second one)", "what_changes": "the dopant", "here": "Ge"}], "method": {"slab": "The slab has 14 atomic layers, and was built at the bulk's r²SCAN+rVV10 lattice constants. Its lowest two layers are held, as is the underside's ending of H. The top's reconstruction and cover were chosen, and weren't tested against others. The dopant was relaxed from the lattice's sites. No other form, such as an interstitial, was searched for. For this record DFT relaxed all but the 64 held atoms of the slab's 256 (GeSi₂₀₇Sb₁₆H₃₂), in a periodic cell of 15.37 by 15.37 Å at 90° (2.36 nm²) that is 32.5 Å high.", "dft": "Plane-wave PAW DFT in our DFT code, with a cutoff of 510 eV (around which the plane waves fade out), the single k-point (0.25, 0.25), Gaussian smearing of 0.02 eV and a dipole correction. Structures were converged on r²SCAN+rVV10's own forces, to 0.03 eV/Å unless a doubt says otherwise, by our optimiser, in which a learned potential only chooses the next point. Each energy is then a single point with a search for lower electronic states, magnetic ones included. The values in HSE06-D3(BJ), rev-vdW-DF2, RPBE and ωB97M-V are such single points on r²SCAN+rVV10's structures, and not those methods' own minima or saddles. RPBE has no dispersion term, so can put a state that dispersion binds, as it does a large adsorbed molecule, far too high.", "search": "Each slab was relaxed by DFT from the built lattice, with no search for rebuilt forms, so a lower form may exist."}, "known_errors": ["This sort of step missed our check against measurements. Against 6 measured segregation enthalpies on Si(001) and Ge(001), r²SCAN+rVV10 was off by 0.29 eV on average (53% of their mean size), and too low in 4. On the same structures the error was 0.30 eV (53%) in HSE06-D3(BJ), 0.26 eV (47%) in rev-vdW-DF2, 0.28 eV (51%) in RPBE. Of 9 differences over 0.3 eV between those cases, r²SCAN+rVV10 had the right sign in 8, and was off by 0.39 eV (72%) on average. The references are all one laboratory's, from growth that may not have reached equilibrium, and no compound was checked.", "On our structures, mostly of non-metals, VASP's single points repeated 133 of r²SCAN+rVV10's barriers to 0.008 eV on average (1% of their mean size), and 159 reaction energies to 0.012 eV (1%). A finer k-mesh moved such values by under 0.01 eV on average (under 1%), and by 0.17 eV at most.", "Segregation energies can depend more on the k-mesh than that average, where the dopant gives a carrier. A dopant can also give its carrier to the surface's own states, and its energy then needn't have levelled off by the deep reference's layer.", "Energies are electronic ones, extrapolated to no smearing, with no zero-point, thermal or entropy terms and no spin–orbit coupling. They hold for this slab and coverage, and the slab's size wasn't varied for this case."], "doubts": ["Some of these results are doubtful; see the notes after them."], "values": [{"quantity": "segregation energy to the second atomic layer", "definition": "The neutral slab's energy with the Ge atom there, less that with it in the ninth atomic layer, so it's negative where the shallower site is favoured. There is one Ge atom to 236 Å² of the face, so neither state is the dilute bulk's.", "eV": {"r²SCAN+rVV10": -0.05, "HSE06-D3(BJ)": -0.05, "rev-vdW-DF2": -0.07, "RPBE": -0.06, "ωB97M-V": -0.02}, "agreement": "The slab's 4 methods with dispersion agree on the sign, and span 0.05 eV. RPBE, without dispersion, has the same sign as r²SCAN+rVV10."}, {"quantity": "segregation energy to the third atomic layer (between the dimer rows)", "definition": "As for the value before, at this site.", "eV": {"r²SCAN+rVV10": -0.03, "HSE06-D3(BJ)": -0.03, "rev-vdW-DF2": -0.04, "RPBE": -0.04, "ωB97M-V": -0.03}, "agreement": "The slab's 4 methods with dispersion agree on the sign, and span 0.01 eV."}, {"quantity": "segregation energy to the third atomic layer (under a dimer row)", "definition": "As for the value before, at this site.", "eV": {"r²SCAN+rVV10": 0.04, "HSE06-D3(BJ)": 0.05, "rev-vdW-DF2": 0.05, "RPBE": 0.05, "ωB97M-V": 0.04}, "agreement": "The slab's 4 methods with dispersion agree on the sign, and span 0.01 eV. RPBE, without dispersion, has the same sign as r²SCAN+rVV10."}, {"quantity": "segregation energy to the fourth atomic layer (between the dimer rows)", "definition": "As for the value before, at this site.", "eV": {"r²SCAN+rVV10": -0.03, "HSE06-D3(BJ)": -0.04, "rev-vdW-DF2": -0.04, "RPBE": -0.04, "ωB97M-V": -0.04}, "agreement": "The slab's 4 methods with dispersion agree on the sign, and span 0.01 eV."}, {"quantity": "segregation energy to the fourth atomic layer (under a dimer row)", "definition": "As for the value before, at this site.", "eV": {"r²SCAN+rVV10": 0.02, "HSE06-D3(BJ)": 0.03, "rev-vdW-DF2": 0.02, "RPBE": 0.03, "ωB97M-V": 0.03}, "agreement": "The slab's 4 methods with dispersion agree on the sign, and span 0.01 eV."}, {"quantity": "segregation energy to the sixth atomic layer", "definition": "As for the value before, at this site.", "eV": {"r²SCAN+rVV10": 0.0, "HSE06-D3(BJ)": 0.0, "rev-vdW-DF2": 0.0, "RPBE": 0.0, "ωB97M-V": 0.0}, "agreement": "The slab's 4 methods with dispersion span 0.00 eV."}], "states": {"about": "All of these are r²SCAN+rVV10's, unless a key names another method. An atom's number is its place in the cell, and a bonded neighbour is any atom within about 1.3 times the sum of the covalent radii, which at a saddle can be a mere contact. Bader's charges are left out where their basins were doubtful, and on a slab with covalent bonds between like atoms, where their signs can mislead. Löwdin's are on another scale, and are too positive by the electrons that their orbitals miss, as their mean shows. A slab's gap and edges are those of the whole thin slab at its k-points, surface states and underside included, so they aren't the material's own. Those points omit Γ, so they can overstate even the slab's gap, and serve only to compare states. The dipole is the whole cell's, and is positive where its positive end is on top.", "each": [{"state": "Ge in the second atomic layer", "formula": "GeSi₂₀₇Sb₁₆H₃₂", "forms_relaxed_by_dft": 4, "bonded_neighbours_Å": {"Ge23": "Si39 2.37, Si38 2.41, Sb7 2.62, Sb11 2.62"}, "loewdin_charges_e": {"Ge23": -0.1, "mean of all atoms": 0.04}, "gap_eV": {"r²SCAN+rVV10": 1.35, "HSE06-D3(BJ)": 1.76}, "band_edges_from_the_vacuum_eV": {"r²SCAN+rVV10": {"highest_filled": -5.31, "lowest_empty": -3.96}, "HSE06-D3(BJ)": {"highest_filled": -5.51, "lowest_empty": -3.76}}, "dipole_e_Å": -0.2, "positions_Å": "Sb7 8.16 3.81 24.98; Sb11 8.16 7.72 24.98; Ge23 7.78 5.77 23.27; Si38 5.73 5.77 22.02; Si39 9.63 5.77 21.79"}, {"state": "Ge in the third atomic layer (between the dimer rows)", "formula": "GeSi₂₀₇Sb₁₆H₃₂", "forms_relaxed_by_dft": 2, "bonded_neighbours_Å": {"Ge38": "Si22 2.41, Si23 2.41, Si54 2.41, Si58 2.41"}, "loewdin_charges_e": {"Ge38": -0.06, "mean of all atoms": 0.04}, "gap_eV": {"r²SCAN+rVV10": 1.35, "HSE06-D3(BJ)": 1.76}, "band_edges_from_the_vacuum_eV": {"r²SCAN+rVV10": {"highest_filled": -5.31, "lowest_empty": -3.96}, "HSE06-D3(BJ)": {"highest_filled": -5.51, "lowest_empty": -3.75}}, "dipole_e_Å": -0.2, "positions_Å": "Si22 3.70 5.76 23.29; Si23 7.83 5.77 23.29; Ge38 5.77 5.77 22.05; Si54 5.77 3.82 20.63; Si58 5.76 7.71 20.63"}, {"state": "Ge in the third atomic layer (under a dimer row)", "formula": "GeSi₂₀₇Sb₁₆H₃₂", "forms_relaxed_by_dft": 2, "bonded_neighbours_Å": {"Ge39": "Si23 2.36, Si24 2.36, Si59 2.37, Si55 2.37"}, "loewdin_charges_e": {"Ge39": -0.09, "mean of all atoms": 0.04}, "gap_eV": {"r²SCAN+rVV10": 1.35, "HSE06-D3(BJ)": 1.76}, "band_edges_from_the_vacuum_eV": {"r²SCAN+rVV10": {"highest_filled": -5.31, "lowest_empty": -3.96}, "HSE06-D3(BJ)": {"highest_filled": -5.51, "lowest_empty": -3.75}}, "dipole_e_Å": -0.2, "positions_Å": "Si23 7.78 5.77 23.29; Si24 11.44 5.77 23.29; Ge39 9.61 5.77 21.79; Si55 9.61 3.82 20.45; Si59 9.61 7.72 20.45"}, {"state": "Ge in the fourth atomic layer (between the dimer rows)", "formula": "GeSi₂₀₇Sb₁₆H₃₂", "forms_relaxed_by_dft": 2, "bonded_neighbours_Å": {"Ge58": "Si74 2.41, Si75 2.41, Si38 2.41, Si42 2.41"}, "loewdin_charges_e": {"Ge58": -0.07, "mean of all atoms": 0.04}, "gap_eV": {"r²SCAN+rVV10": 1.35, "HSE06-D3(BJ)": 1.76}, "band_edges_from_the_vacuum_eV": {"r²SCAN+rVV10": {"highest_filled": -5.31, "lowest_empty": -3.96}, "HSE06-D3(BJ)": {"highest_filled": -5.51, "lowest_empty": -3.75}}, "dipole_e_Å": -0.2, "positions_Å": "Si38 5.77 5.74 22.06; Si42 5.77 9.64 22.06; Ge58 5.76 7.69 20.65; Si74 3.86 7.69 19.18; Si75 7.67 7.69 19.18"}, {"state": "Ge in the fourth atomic layer (under a dimer row)", "formula": "GeSi₂₀₇Sb₁₆H₃₂", "forms_relaxed_by_dft": 2, "bonded_neighbours_Å": {"Ge59": "Si39 2.37, Si43 2.37, Si76 2.37, Si75 2.37"}, "loewdin_charges_e": {"Ge59": -0.09, "mean of all atoms": 0.04}, "gap_eV": {"r²SCAN+rVV10": 1.35, "HSE06-D3(BJ)": 1.76}, "band_edges_from_the_vacuum_eV": {"r²SCAN+rVV10": {"highest_filled": -5.31, "lowest_empty": -3.96}, "HSE06-D3(BJ)": {"highest_filled": -5.51, "lowest_empty": -3.75}}, "dipole_e_Å": -0.2, "positions_Å": "Si39 9.61 5.74 21.82; Si43 9.61 9.64 21.82; Ge59 9.61 7.69 20.47; Si75 7.62 7.69 19.18; Si76 11.60 7.69 19.18"}, {"state": "Ge in the sixth atomic layer", "formula": "GeSi₂₀₇Sb₁₆H₃₂", "forms_relaxed_by_dft": 2, "bonded_neighbours_Å": {"Ge87": "Si102 2.38, Si71 2.39, Si75 2.39, Si103 2.40"}, "loewdin_charges_e": {"Ge87": -0.08, "mean of all atoms": 0.04}, "gap_eV": {"r²SCAN+rVV10": 1.35, "HSE06-D3(BJ)": 1.76}, "band_edges_from_the_vacuum_eV": {"r²SCAN+rVV10": {"highest_filled": -5.31, "lowest_empty": -3.96}, "HSE06-D3(BJ)": {"highest_filled": -5.51, "lowest_empty": -3.75}}, "dipole_e_Å": -0.2, "positions_Å": "Si71 7.65 3.82 19.22; Si75 7.64 7.71 19.22; Ge87 7.66 5.77 17.84; Si102 5.74 5.77 16.43; Si103 9.64 5.77 16.49"}, {"state": "Ge in the ninth atomic layer", "formula": "GeSi₂₀₇Sb₁₆H₃₂", "forms_relaxed_by_dft": 2, "bonded_neighbours_Å": {"Ge139": "Si122 2.38, Si151 2.39, Si155 2.39, Si123 2.39"}, "loewdin_charges_e": {"Ge139": -0.08, "mean of all atoms": 0.04}, "gap_eV": {"r²SCAN+rVV10": 1.35, "HSE06-D3(BJ)": 1.76}, "band_edges_from_the_vacuum_eV": {"r²SCAN+rVV10": {"highest_filled": -5.31, "lowest_empty": -3.96}, "HSE06-D3(BJ)": {"highest_filled": -5.51, "lowest_empty": -3.75}}, "dipole_e_Å": -0.2, "positions_Å": "Si122 5.74 7.69 15.12; Si123 9.64 7.69 15.16; Ge139 7.70 7.69 13.76; Si151 7.69 5.74 12.38; Si155 7.69 9.64 12.38"}]}, "notes_on_the_results": {"doubts": ["As DFT relaxed the state “Ge in the third atomic layer (under a dimer row)”, Sb8–Ge39 and Sb11–Ge39 parted."]}, "run_times": ["r²SCAN+rVV10 relaxation in our DFT code, with the learned potential PET-MAD choosing the steps, 16 runs (256 atoms): 337 to 745 s each on 16 vCPUs (AMD EPYC, Intel Xeon).", "r²SCAN+rVV10 single point in our DFT code, with a search for lower electronic states, 16 runs (256 atoms): 226 to 576 s each on 16 vCPUs (AMD EPYC, Intel Xeon).", "rev-vdW-DF2 single point in our DFT code, with a search for lower electronic states, 7 runs (256 atoms): 249 to 293 s each on 16 vCPUs (AMD EPYC).", "RPBE single point in our DFT code, with a search for lower electronic states, 7 runs (256 atoms): 178 to 469 s each on 16 vCPUs (AMD EPYC).", "HSE06-D3(BJ) single point in our DFT code, with a search for lower electronic states, 7 runs (256 atoms): 35 to 40 s each on one H200.", "ωB97M-V single point in our DFT code, with a search for lower electronic states, 7 runs (256 atoms): 145 to 157 s each on one H200."]}